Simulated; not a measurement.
{"formula": "KW3Cl9", "space_group": "P-31m", "property": "refractive index and optical absorption", "method": {"name": "r²SCAN+U by independent particles, moved to HSE06's gap, without excitons, local fields, phonons or spin–orbit coupling", "program": "dft", "known_error": "We have no test on magnets, and in our tests on 54 other crystals with direct gaps over 1.2 eV, it missed the refractive index measured below the gap by 3% on average."}, "notes": ["Those differ slightly, which adds to the error of any difference between the runs, and can by itself fail a check.", "In a magnet one shift for all transitions is crude, and those within an ion's own shell, which colour many such crystals, are missing. Its magnetic order, with its orbitals, has less symmetry than the given structure, and so adds to any difference between polarisations. Domains, or warmth, would average that part out. If p, d or f levels of W form a band edge, spin–orbit coupling mixes them, which can brighten a weak or forbidden transition, though not one that parity forbids, and can shrink the spread between polarisations.", "Spin–orbit coupling, which is left out, may change the gap and this spectrum.", "The onsets share the error of HSE06's gap. In our one test on a magnet of a 4d or 5d metal HSE06's gap was about 2 eV wider than the measured one, and in 44 magnetic insulators of 3d metals it missed by 0.7 eV on average.", "The remaining notes are on the crystal's structure and ground state.", "The gap in r²SCAN+U may be too narrow, but a U on Mo or W can also open a gap in a crystal that is really a metal.", "The magnetic orders were compared without spin–orbit coupling, which is strong on W, and can change which is lowest.", "r²SCAN+U can choose the wrong magnetic order, or give one to a crystal that really has none."], "caution": "Some of these results are doubtful; see the notes after them.", "structure": {"cell": {"a": 9.466, "c": 8.687}, "sites": [["K", "2c", "1/3", "2/3", 0], ["W", "6k", 0.1908, 0, 0.3531], ["Cl", "6j", 0.2091, 0.7909, 0.5], ["Cl", "6k", 0.2091, 0, 0.8229], ["Cl", "6k", 0.4004, 0, 0.191]], "relaxed_in": "r²SCAN+U (U = 3 eV on W)", "starting_structure": "a measured one from the Crystallography Open Database"}, "values": {"refractive_index_at_long_wavelengths": 2.19, "electronic_permittivity": 4.8, "refractive_index_at_589_nm": 2.38, "refractive_index_at_589_nm_by_polarisation": {"across c": 2.38, "along c": 2.37}, "birefringence_at_long_wavelengths": 0.052, "birefringence_at_589_nm": 0.243, "abbe_number": null, "onset_of_direct_absorption_at_1_per_μm_eV": 1.59, "onset_above_band_gap_eV": 0.21, "onset_of_direct_absorption_at_10_per_μm_eV": 2.29, "direct_absorption_at_589_nm_per_μm": 3.5, "efficiency_of_an_ideal_solar_cell_0.5_μm_thick_by_direct_absorption_percent": 25.9}, "ground_state": {"method": "r²SCAN+U", "program": "dft", "energy_above_hull_meV_per_atom": 140, "magnetic_order": "antiferromagnetic"}, "notes_on_the_results": {"notes": ["Every transition is moved down by 0.64 eV, which makes the least direct gap 1.48 eV, as in HSE06. The band gap in HSE06 is 1.38 eV, and without phonons nothing is absorbed between the two.", "The transition across r²SCAN+U's least direct gap, at L, is forbidden or nearly so: its Kane energy 2|p|²/m is under 0.01 eV. The first transition at that point whose mean Kane energy is 1 eV or more lies 1.99 eV higher.", "Some polarisation reaches 1 per μm at 1.53 eV, and at 1.87 eV all of them do, a spread of 0.34 eV. By axis, it is first reached at 1.59 eV across c and 1.55 eV along c.", "Up to 8 eV, the mean ε₂, smoothed, has 5 peaks, of which the lowest in energy and the most prominent are 1.1 at 1.8 eV, 2.8 at 3.4 eV, 4.5 at 5.3 eV and 4.6 at 7.0 eV.", "Light of 589 nm lies above the direct gap, so the index there is the real part of a complex one, which we haven't tested and which can change fast with the wavelength. The mean index rises by 0.0746 from 656 to 486 nm, for an Abbe number of 18.5, which doesn't count, since the crystal absorbs at or near those wavelengths.", "Sunlight (AM1.5G) offers 33.5 mA/cm² above the band gap of 1.38 eV, of which a film 500 nm thick on a mirror, with no reflection at its front, absorbs 26.0 by direct transitions. With only the radiative loss of a perfect absorber with that gap, a film's efficiency would be 25.9%.", "The order of its spins splits polarisations that the given structure makes alike, so the spread of the onsets is unsure, and the birefringence may owe something to that order.", "The remaining notes are on the crystal's structure and ground state.", "Its volume ends 6% larger than in the measured structure from which it began, which is beyond the usual error.", "An estimate puts this formula's other structure higher. It rests on a stored DFT result in the DFT code's r²SCAN+U.", "The lowest calculated mixture of competing phases rests on the fitted energy of W, with which that metal's compounds are usually off by 0.1 eV for each of its atoms, and seldom by over 0.3. Alloys and other metal-rich compounds of W are left out in r²SCAN+U, and one of them might lower the mixture.", "In its magnetic order, a distortion shifts atoms by up to 0.09 Å, which is averaged out in the structure that is given.", "A U works against bonds between atoms of Mo or W, and favours moments in their place: in our tests with r²SCAN, it removed the pairs of MoO₂'s measured structure, and took the real La₂Mo₂O₇ from 9 to 67 meV per atom above the hull. Here such atoms have moments and lie near enough to bond, so those moments, the structure and any gap may be false, and the crystal may seem more stable than it is."]}, "run_times": {"this_property": ["HSE06 single point with band energies (26 atoms, 12 k-points, bands at 5 k-points, spin-polarised): 2.3 min on 32 vCPUs (AMD EPYC).", "PBEsol+U single point, 2 runs (26 atoms, 6 k-points, spin-polarised): 18 to 23 s each on 4 vCPUs (AMD EPYC).", "PBEsol+U search for the lowest filling of the orbitals (26 atoms, 6 k-points, spin-polarised, light settings): 33 s on 4 vCPUs (AMD EPYC).", "HSE06 single point with band energies (26 atoms, 12 k-points, bands at 6 k-points, spin-polarised): 13 min on 32 vCPUs (AMD EPYC).", "r²SCAN+U single point with independent-particle optics, 2 runs (26 atoms, 64 k-points, spin-polarised): 3.7 min (1 k-point for the optics, 76 empty bands) and 94 min (152 empty bands) on 16 vCPUs (AMD EPYC).", "Together these used 34 vCPU-hours."]}}